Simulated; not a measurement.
{"formula": "Cu2CdSiTe4", "space_group": "I-42m", "property": "point defect", "of": {"defect": "Si on Cu's site"}, "method": {"name": "r²SCAN+rVV10 supercell at one k-point, searched from several starting structures in PBEsol, corrected for its size, and set against HSE06's band edges", "program": "VASP 6.6.1, with our DFT code for the band edges and the permittivity, and pydefect 0.10.1 for the correction", "known_error": "This sort of defect wasn't checked systematically, but donors' levels deeper than 0.1 eV were 0.4 eV from measured ones on average, and anion vacancies' 0.6 eV; formation energies were 0.5 eV off for Schottky and Frenkel pairs, nearly all in halides, and a like calculation of neutral oxygen vacancies was 0.8 eV off."}, "notes": ["Charges from +3 to −1 were calculated, in a supercell of 48 atoms whose images lie 11.3 Å apart. There, at one mean-value k-point, away from Γ, VASP relaxed 14 defect structures with PBEsol, and then, with r²SCAN+rVV10, the best at each charge that the defect held. A relaxation stops, often at its first step in the second functional, once it is predicted to gain under 4 meV more in the first or 8 meV in the second, and that gain is counted. One that runs out of steps may have up to 50 meV left. The size correction (after Kumagai and Oba) uses a static permittivity of 12.4 to 12.6 by axis.", "The remaining notes are on the crystal's structure and ground state.", "r²SCAN+rVV10 puts Cu's and Ag's filled d levels too high, so such a compound's gap is typically 0.6 to 1.1 eV too narrow, and can close.", "With spin–orbit coupling a gap in r²SCAN+rVV10 is usually too narrow, so it needn't be nearer the real one than the gap without."], "caution": "Some of these results are doubtful; see the notes after them.", "structure": {"cell": {"a": 6.116, "c": 11.785}, "sites": [["Cu", "4d", 0, 0.5, 0.25], ["Cd", "2a", 0, 0, 0], ["Si", "2b", 0, 0, 0.5], ["Te", "8i", 0.2299, 0.2299, 0.3652]], "relaxed_in": "r²SCAN+rVV10", "starting_structure": "a calculated one from the Materials Project"}, "values": {"host_band_gap_eV": 1.29, "stable_charges": [3, 1, 0, -1], "transition_levels": [{"charges": "+3/+1", "above_valence_band_eV": 0.05, "below_conduction_band_eV": 1.24}, {"charges": "+1/0", "above_valence_band_eV": 1.04, "below_conduction_band_eV": 0.25}, {"charges": "0/-1", "above_valence_band_eV": 1.29, "below_conduction_band_eV": 0.01}], "formation_energy_with_fermi_level_at_valence_band_top_eV": {"+3": 1.39, "+2": 1.56, "+1": 1.5, "0": 2.54, "-1": 3.83}, "formation_energy_with_fermi_level_in_mid_gap_eV": 2.15, "growth_for_these_energies": {"favours_the_defect": "most", "chemical_potentials_from_elements_at_0_K_eV": {"Si": -0.02, "Cu": -0.1}, "in_equilibrium_with": ["the phases into which the crystal would decompose, in its place", "solid CdTe from the Materials Project", "solid Cu₄Si from our own calculations", "solid Si₂Te₃ from our own calculations"]}, "unpaired_electrons": {"+3": 0, "+1": 0, "0": 1, "-1": 0}, "capture_of_a_carrier": {"charge_before": 0, "captures": "hole", "zero_phonon_line_eV": 1.04, "relaxation_energy_eV": 0.15, "mean_phonon_energy_meV": 19, "huang_rhys_factor": 7.7, "classical_barrier_to_nonradiative_capture_eV": 1.37, "emission_peak_if_radiative_eV": 0.9, "emission_width_at_300_K_eV": 0.21}}, "ground_state": {"method": "r²SCAN+rVV10", "program": "our DFT code", "energy_above_hull_meV_per_atom": 8, "magnetic_order": "none"}, "notes_on_the_results": {"notes": ["Aligned by the mean electrostatic potential, HSE06's valence-band top lies 0.43 eV below r²SCAN+rVV10's, and its conduction-band bottom 0.12 eV above r²SCAN+rVV10's, whose gap is 0.75 eV with the supercell's settings. These values leave out spin–orbit coupling, which narrows the ground state's gap by 0.17 eV. Unless it is said below, a deep level stays put while those edges move, so its depth changes by that edge's shift.", "The level (+3/+1) takes more than one electron at once (negative U), and there the charge +2 lies 0.12 eV higher.", "At a charge of +3, it has 4 Te at 2.60 Å, where Cu had 4 Te at 2.56 Å. At a charge of +1, it has 1 Cu at 2.51 Å, 3 Te at 2.70 to 2.94 Å, 1 Cd at 2.92 Å and 1 Si at 3.06 Å, where Cu had 4 Te at 2.56 Å (of which 1 Te is now 4.55 Å away), and lies 2.1 Å off the site. At a charge of 0, with one unpaired electron, it has 1 Cu at 2.47 Å, 3 Te at 2.65 to 3.00 Å, 1 Cd at 2.86 Å and 1 Si at 3.01 Å, where Cu had 4 Te at 2.56 Å (of which 1 Te is now 4.65 Å away), and lies 2.3 Å off the site. At a charge of −1, it has 1 Cu at 2.37 Å and 3 Te at 2.54 to 2.75 Å, where Cu had 4 Te at 2.56 Å (of which 1 Te is now 4.24 Å away), and lies 1.9 Å off the site.", "These energies put the crystal 8 meV per atom above its competing phases of other formulas, which is within the functional's error, so it is taken as level with them, which narrows the chemical potentials' range or fixes them.", "At a charge of 0 the defect can capture a hole from the valence-band top, which frees 1.04 eV. The atoms then move, by 3.6 amu^½ Å in mass-weighted distance, and give 0.15 eV to phonons, so the emission peaks at 0.90 eV. Of that relaxation, 0.03 eV is the correction for the cell's size, mostly for the ions' polarisation beyond it. The motion and its forces are only those within the cell. By the forces that set off that motion, the phonons' mean energy is 19 meV, and so the Huang–Rhys factor is 7.7. That makes the band 0.12 eV wide at half its height in the cold, and 0.21 eV at 300 K. The two states' parabolas cross 1.4 eV up, which is the classical barrier to capture without light. Any error in HSE06's gap passes into these energies. Stiff modes rule the phonons' mean energy, so the Huang–Rhys factor is a lower bound. In our tests in GaN, this method's emission peaks were 0.15 to 0.9 eV too low.", "That near the valence-band top, and at so high a charge, (+3/+1) may not lie in the gap at all, given the error of the correction for the cell's size.", "The level (+3/+1) lies inside r²SCAN's own valence band, and would leave the gap if it moved with that edge to HSE06's. The level (0/−1) lies inside r²SCAN's own conduction band, and would leave the gap if it moved with that edge to HSE06's. The level (0/−1) lies so near the conduction-band bottom that the charge −1 may not be stable. At a charge of +1 and 0 it has moved so far that it is really an interstitial beside a vacancy. Only the nearest neighbours are listed, so longer bonds may be left out."]}, "run_times": {"this_property": ["Our DFT code, r²SCAN single point, 2 runs (8 atoms): 11 s (75 k-points) and 17 s (200 k-points) on 4 vCPUs (Intel Xeon).", "Our DFT code, r²SCAN single point with band energies, 3 runs (8 atoms, 5×5×5 k-mesh): from 7 s (bands at 4 k-points) to 17 s (bands at 70 k-points) on 4 vCPUs (AMD EPYC), summing to 32 s.", "Our DFT code, HSE06 single point with band energies (8 atoms, 75 k-points, bands at 3 k-points): 75 s on 16 vCPUs (Intel Xeon).", "Our DFT code, r²SCAN DFPT Γ-point phonons, permittivity and Born charges with their ground state (8 atoms, 200 k-points, further k-points of its own for the field's response): 4.3 min on 4 vCPUs (Intel Xeon 6975P-C).", "pydefect, finite-size charge corrections, 17 runs: 2 to 3 s each on 4 vCPUs, summing to 35 s.", "Its runs, timed or not, include those on the perfect crystal, and any on an element, but not those behind its hull of competing phases."]}}